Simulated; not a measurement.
{"reaction": "MgCl(NHMe) → MgCl + NHMe", "what": "Loss of NHMe from chloro(methylamido)magnesium as a radical, in the gas", "ligands": {"NHMe": "methylamido"}, "about": "Each species is calculated as one uncharged molecule in vacuum, in its lowest form found, whatever its form in a real solid, liquid or vapour. Molecules are chosen to fill series, and some have never been made.", "series": ["Loss of NHMe from MCl(NHMe) as a radical, in the gas", "Loss of X from MgClX as a radical, in the gas", "Loss of NHMe from Mg(NHMe)Z as a radical, in the gas"], "method": {"program": "Our DFT code, in Gaussian basis sets, with all electrons and scalar relativity (X2C).", "structures": "Shapes, conformers and spins were searched with the learned potential OrbMol-v2. The lowest few of each spin were then relaxed in PBE0-D3(BJ), which also gave the harmonic vibrations. That used x2c-TZVPPall on C and H, and the energies' basis on other atoms.", "energies": "Single points on those structures, each with a search for lower electronic states, in x2c-TZVPPall (quadruple zeta from K on) with added diffuse functions, and with no counterpoise correction. Open shells are unrestricted, and so is a singlet where that lowers it. Each species has the spin that is lowest in ωB97M-V, which is the main method. ωB97M(2) is a double hybrid.", "CCSD(T)": "On restricted Hartree–Fock orbitals, in x2c-TZVPPall, plus MP2's change on going to x2c-QZVPPall with added diffuse functions. Hf to Hg instead have cc-pwCVTZ-PP and cc-pwCVQZ-PP, with core potentials. The valence is correlated, with any shells just under it, and the rest is frozen. It isn't extrapolated to a complete basis.", "ωB97M-V in PySCF": "A repeat in a second code, PySCF, on the same structures, in def2-TZVPPD, which has core potentials beyond Kr and otherwise no relativity.", "thermal_terms": "An ideal gas at 1 bar, of rigid rotors with PBE0-D3(BJ)'s unscaled harmonic vibrations. The entropy of modes under about 100 cm⁻¹ is damped by Grimme's formula. Only one conformer counts, so entropies and free energies of floppy molecules are rough. All the methods share these terms, and the spin–orbit shift.", "charges_and_bond_orders": "Intrinsic charges and spin populations come from our DFT code's own form of intrinsic atomic orbitals, and bond orders are Wiberg–Mayer indices in similar orbitals.", "spin_orbit_coupling": "Only degenerate radicals' first-order lowering is counted, from their PBE0 orbitals, or for a free atom from our DFT code's built-in PBE atom."}, "check_against_measurements": "This reaction counts as unchecked, as the check had too few cases like it. On 36 measured main-group bond enthalpies (nearly all to H, halogens or alkyls, and none of them to Ga or In), ωB97M-V is off by a mean of 10 kJ/mol (3.1%), and passes the marks that were set beforehand.", "check_of_the_search": "Of 139 random reactions that were searched again, with 2.5 times the effort and other random starts, 0 of 263 species and 2 of 32 saddles came out over 4 kJ/mol lower. The largest fall in a barrier was 41 kJ/mol (13%). The reaction enthalpies moved by a mean of 0.1 kJ/mol (0.04%). That leaves out 1 whose repeat hadn't ended.", "products_less_reactants": {"enthalpy_at_298_K_kJ_per_mol": {"ωB97M-V": 310.2, "PBE0-D3(BJ)": 284.2, "r²SCAN-D4": 278.3, "ωB97M(2)": 297.7, "CCSD(T)": 309.4, "ωB97M-V in PySCF": 309.8}, "agreement": "The 6 values agree on its sign. They span 32 kJ/mol, or 10% of ωB97M-V's.", "its_parts_kJ_per_mol": {"ωB97M-V electronic energy": 320.0, "spin–orbit shift": 0.0, "PBE0-D3(BJ) zero-point energy": -11.5, "heating to 298 K": 1.8}, "PBE0-D3(BJ)_entropy_at_298_K_J_per_mol_K": 148, "ωB97M-V_Gibbs_energy_at_1_bar_kJ_per_mol": {"298 K": 266, "500 K": 235, "700 K": 204}, "D3(BJ)_dispersion's_part_of_PBE0's_value_kJ_per_mol": 3.9}, "the_broken_bond_in_PBE0-D3(BJ)": {"ligand": "NHMe", "distances_Å": {"Mg–N": 1.878}, "bond_order": 0.42, "relaxed_force_constant_N_per_m": 284, "ligand's_intrinsic_charge_e": -0.8, "ligand's_Bader_charge_e": -0.83, "electronic_energy_to_part_the_unrelaxed_fragments_kJ_per_mol": 295, "their_relaxation_afterwards_kJ_per_mol": {"the rest": 0, "the ligand": -3}}, "ceilings_on_the_rate": {"method": "A rough ceiling, as no path was searched: the equilibrium constant, times the rate at which the two products would rejoin if every collision of hard spheres 5 Å across did so, and at most kT/h. A barrier to rejoining, a change of spin or the need to line up makes the real rate lower, perhaps by powers of ten. It's the forward rate alone, in the high-pressure limit, so a small molecule at a reactor's pressure can be far slower, and a surface far faster. The rates aren't checked against measurements, and an error of 10 kJ/mol changes one 8-fold at 300 °C. The methods share their entropies, whose error can be tenfold too, and isn't in the spread.", "200 °C": {"log10_of_the_rate_per_s": {"ωB97M-V": -16.5, "PBE0-D3(BJ)": -13.6, "r²SCAN-D4": -12.9, "ωB97M(2)": -15.1, "CCSD(T)": -16.4}, "spread_across_methods_in_powers_of_ten": 3.5, "in_ωB97M-V": {"set_by": "the products' parting", "ΔH_kJ_per_mol": 309, "log10_of_the_prefactor_of_exp(−ΔH/RT)_per_s": 17.7}}, "300 °C": {"log10_of_the_rate_per_s": {"ωB97M-V": -10.5, "PBE0-D3(BJ)": -8.1, "r²SCAN-D4": -7.6, "ωB97M(2)": -9.4, "CCSD(T)": -10.4}, "spread_across_methods_in_powers_of_ten": 2.9, "in_ωB97M-V": {"set_by": "the products' parting", "ΔH_kJ_per_mol": 308, "log10_of_the_prefactor_of_exp(−ΔH/RT)_per_s": 17.6}}, "400 °C": {"log10_of_the_rate_per_s": {"ωB97M-V": -6.3, "PBE0-D3(BJ)": -4.3, "r²SCAN-D4": -3.8, "ωB97M(2)": -5.3, "CCSD(T)": -6.3}, "spread_across_methods_in_powers_of_ten": 2.5, "in_ωB97M-V": {"set_by": "the products' parting", "ΔH_kJ_per_mol": 308, "log10_of_the_prefactor_of_exp(−ΔH/RT)_per_s": 17.6}}}, "species": [{"species": "MgCl(NHMe)", "name": "chloro(methylamido)magnesium", "formula": "CH4ClMgN", "spin": "singlet", "starts_relaxed": {"by the learned potential": 24, "by DFT, until clearly higher": 3}, "in_PBE0-D3(BJ)": {"bonds_to_the_centre": [{"ligand": "Cl", "count": 1, "distances_Å": {"Mg–Cl": 2.183}, "bond_order": 0.37, "relaxed_force_constant_N_per_m": 199, "ligand's_intrinsic_charge_e": -0.81}, {"ligand": "NHMe", "count": 1, "distances_Å": {"Mg–N": 1.878}, "bond_order": 0.42, "relaxed_force_constant_N_per_m": 284, "ligand's_intrinsic_charge_e": -0.8}], "angles_degrees": {"Cl–Mg–N": [180]}, "centre's_charge_e": {"intrinsic": 1.61, "Bader": 1.69}, "dipole_moment_D": 2.14, "highest_filled_level_eV": -6.09, "orbital_gap_eV": 4.77, "zero_point_energy_kJ_per_mol": 142.8, "entropy_at_298_K_J_per_mol_K": 330, "strongest_harmonic_infrared_bands_[cm⁻¹,km/mol]": [[421, 73], [701, 122], [1136, 109], [2980, 127], [3015, 45]], "atoms_Å": "Mg 0.000 0.000 0.000; Cl -1.950 0.857 -0.481; C 2.040 -1.624 1.506; N 1.675 -0.738 0.420; H 1.169 -1.852 2.129; H 2.431 -2.591 1.160; H 2.793 -1.192 2.179; H 2.487 -0.535 -0.144"}}, {"species": "MgCl", "name": "magnesium monochloride", "formula": "ClMg", "spin": "doublet", "⟨S²⟩_in_ωB97M-V": 0.751, "starts_relaxed": {"by the learned potential": 8, "by DFT, until clearly higher": 1}, "in_PBE0-D3(BJ)": {"bonds_to_the_centre": [{"ligand": "Cl", "count": 1, "distances_Å": {"Mg–Cl": 2.211}, "bond_order": 0.33, "relaxed_force_constant_N_per_m": 173, "ligand's_intrinsic_charge_e": -0.87}], "centre's_charge_e": {"intrinsic": 0.87, "Bader": 0.87}, "centre's_intrinsic_spin_population": 0.88, "dipole_moment_D": 3.41, "highest_filled_level_eV": -5.79, "orbital_gap_eV": 2.95, "zero_point_energy_kJ_per_mol": 2.7, "entropy_at_298_K_J_per_mol_K": 234, "strongest_harmonic_infrared_bands_[cm⁻¹,km/mol]": [[452, 73]], "atoms_Å": "Mg 0.000 0.000 0.000; Cl 0.024 0.766 2.074"}}, {"species": "NHMe", "name": "methylaminyl radical", "formula": "CH4N", "smiles": "C[NH]", "spin": "doublet", "⟨S²⟩_in_ωB97M-V": 0.754}], "run_times": ["search over shapes, conformers and spins, with the learned potential OrbMol-v2, 3 runs (2 to 8 atoms): 15 to 25 s each on 4 vCPUs (AMD EPYC).", "PBE0-D3(BJ) relaxations and vibrations, in our DFT code, 3 runs (2 to 8 atoms): 16 to 104 s each on 4 vCPUs (AMD EPYC).", "single points in four functionals, with PBE0's charges and bond orders, in our DFT code, 3 runs (2 to 8 atoms): 14 to 54 s each on 4 vCPUs (AMD EPYC).", "CCSD(T) in a triple-zeta basis, and MP2 in a quadruple-zeta one, in our DFT code (8 atoms): 29 s on 8 vCPUs (AMD EPYC).", "CCSD(T) in a triple-zeta basis, and MP2 in a quadruple-zeta one, in our DFT code, 2 runs (2 to 6 atoms): 9 to 11 s each on 4 vCPUs (AMD EPYC).", "PBE0-D3(BJ) single points of the two unrelaxed fragments, in our DFT code (2 atoms): 8 s on 4 vCPUs (AMD EPYC)."]}